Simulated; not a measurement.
{"formula": "LaIn(AsO4)2", "space_group": "I-4", "property": "relaxed structure and formation energy", "method": {"name": "r²SCAN", "program": "dft", "known_error": "On oxides and halides in our tests, it missed measured formation enthalpies by 0.07 eV per atom and volumes by 1% on average. Its competing phases and elements may have used one too. Put on one zero, their energies agreed within 0.13 meV per atom in nine of ten, but about one magnetic run in fifty ended in another state."}, "notes": ["A learned potential took the relaxation's first steps, and DFT finished it. No distortion of lower symmetry was looked for, except any that an order of spins or orbitals brings, so the crystal may be unstable against one.", "The hull is built from a list of measured and predicted phases of these elements, in the same method. Most of those were relaxed by a learned potential and then loosely by DFT, which in a few left the potential's cell as it was.", "A label such as As1 counts that element's sites, in the structure's order.", "Our list of phases has no other structure of this formula, so none was compared.", "The gap in r²SCAN is typically 20 to 30% too narrow, by our tests."], "structure": {"cell": {"a": 5.015, "c": 11.577}, "sites": [["La", "2a", 0, 0, 0], ["In", "2c", 0, 0.5, 0.25], ["As", "2b", 0, 0, 0.5], ["As", "2d", 0, 0.5, 0.75], ["O", "8g", 0.1339, 0.2489, 0.4194], ["O", "8g", 0.1581, 0.7505, 0.8223]], "relaxed_in": "r²SCAN", "before_relaxation": {"source": "a calculated one from the Alexandria database", "space_group": "I-4", "cell": {"a": 5.076, "c": 11.734}, "sites": [["La", "2a", 0, 0, 0], ["In", "2c", 0, 0.5, 0.25], ["As", "2b", 0, 0, 0.5], ["As", "2d", 0, 0.5, 0.75], ["O", "8g", 0.1389, 0.25, 0.4198], ["O", "8g", 0.1592, 0.7516, 0.8234]]}}, "values": {"formation_energy_eV_per_atom": -2.037, "energy_above_hull_meV_per_atom": 67, "cohesive_energy_eV_per_atom": 4.94, "band_gap_eV": 2.66, "gap_is_direct": true, "least_direct_gap_eV": 2.66, "density_g_per_cm3": 6.06, "volume_Å3_per_atom": 12.13, "magnetic_order": "none", "dimensions_of_bonding": 3, "is_polar": false, "nearest_neighbours_Å": {"As–O": 1.7, "In–O": 2.28, "La–O": 2.41}, "neighbours": {"La": "8 O (4 at 2.41 and 4 at 2.53 Å) [LaO₈ triangular dodecahedron]", "In": "8 O (4 at 2.28 and 4 at 2.43 Å) [InO₈ triangular dodecahedron]", "As1": "4 O at 1.70 Å [AsO₄ tetrahedron]", "As2": "4 O at 1.71 Å [AsO₄ tetrahedron, angles 104 to 121°]", "O1": "1 As at 1.70 Å, 1 La at 2.41 Å and 1 In at 2.43 Å", "O2": "1 As at 1.71 Å, 1 In at 2.28 Å and 1 La at 2.53 Å"}, "shortest_distances_of_other_pairs_Å": {"La–In": 3.83}, "lowest_mixture_of_other_formulas": [{"formula": "InAsO4", "space_group": "Pbcn", "share_of_atoms": 0.5, "formation_energy_eV_per_atom": -1.599, "structure_is_from": "our own calculations"}, {"formula": "LaAsO4", "space_group": "P2_1/c", "share_of_atoms": 0.5, "formation_energy_eV_per_atom": -2.608, "structure_is_from": "the Materials Project"}], "energy_above_that_mixture_meV_per_atom": 67}, "notes_on_the_results": {"notes": ["Through its 8 O, La shares edges with 4 In, and corners with 8 As. Through its 8 O, In shares edges with 4 La, and corners with 8 As. Through its 4 O, each As shares corners with 4 La and 4 In.", "The formation energy is relative to double hcp La, tetragonal In, black As (not its usual form) and O₂ molecules.", "No moments survive from a start with parallel spins.", "The band gap is direct, at Γ."]}, "run_times": {"relaxation_and_ground_state": ["The learned potential PET-MAD, first guess at the structure, which DFT may not use (12 atoms): 11 s on 4 vCPUs (Intel Xeon).", "r²SCAN single point, 2 runs (12 atoms): 18 s (75 k-points, spin-polarised) and 26 s (256 k-points) on 4 vCPUs (AMD EPYC).", "r²SCAN relaxation (12 atoms, 75 k-points, 6 steps): 10 s on 4 vCPUs (AMD EPYC).", "r²SCAN single point with band energies, 2 runs (12 atoms, 75 k-points): 7 s (bands at 3 k-points) and 27 s (bands at 80 k-points) on 4 vCPUs (AMD EPYC).", "Together these used 6.6 vCPU-minutes."]}}